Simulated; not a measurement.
{"formula": "Ti3Ir2Au", "space_group": "P4/mmm", "property": "magnetic ordering temperature, exchange couplings and magnons", "method": {"name": "r²SCAN linear response, with a classical Monte Carlo", "program": "The DFT code and UppASD 6.0.2"}, "notes": ["The spins are turned slightly, with all the electrons free to relax, and the energy is mapped on E = −Σ J e·e over pairs of unit vectors, so a positive J favours parallel spins.", "The Curie–Weiss temperature is much rougher than an ordering temperature, and can have the wrong sign where couplings compete.", "A coupling's neighbours are the number of such pairs that an atom of its first site has, on average.", "An element's sites are numbered as they come in the structure.", "The values leave out spin–orbit coupling.", "The remaining notes are on the crystal's structure and ground state.", "r²SCAN can give a metal moments that are too large, or that the real one lacks, and can choose the wrong order."], "caution": "Some of these results are doubtful; see the notes after them.", "structure": {"cell": {"a": 2.935, "c": 10.865}, "sites": [["Ti", "1a", 0, 0, 0], ["Ti", "2g", 0, 0, 0.316], ["Ir", "2h", 0.5, 0.5, 0.1515], ["Au", "1d", 0.5, 0.5, 0.5]], "relaxed_in": "r²SCAN", "starting_structure": "a calculated one from the Alexandria database"}, "values": {"curie_temperature_K": 180, "mean_field_temperature_K": 331, "curie_weiss_temperature_K": 331, "model_keeps_the_order": true, "magnon_bandwidth_meV": 562, "mean_spins_with_what_they_induce_μB": {"Ti2": 0.82}, "chief_couplings": [{"pair": "Ti2–Ti2", "distance_Å": 2.94, "neighbours": 4, "J_meV": 25.3}, {"pair": "Ti2–Ti2", "distance_Å": 4.0, "neighbours": 1, "J_meV": 0.48}, {"pair": "Ti2–Ti2", "distance_Å": 4.15, "neighbours": 4, "J_meV": -2.8}, {"pair": "Ti2–Ti2", "distance_Å": 4.96, "neighbours": 4, "J_meV": -0.8}, {"pair": "Ti2–Ti2", "distance_Å": 5.76, "neighbours": 4, "J_meV": 1.5}, {"pair": "Ti2–Ti2", "distance_Å": 5.87, "neighbours": 4, "J_meV": -4.4}, {"pair": "Ti2–Ti2", "distance_Å": 6.56, "neighbours": 8, "J_meV": 0.7}, {"pair": "Ti2–Ti2", "distance_Å": 8.02, "neighbours": 4, "J_meV": -0.6}]}, "ground_state": {"method": "r²SCAN", "program": "dft", "energy_above_hull_meV_per_atom": 24, "magnetic_order": "ferromagnetic"}, "notes_on_the_results": {"notes": ["In this calculation it is a metal. The moment on Au (0.14 μB) counts as induced, and not as a spin. Induced moments are by Hirshfeld's partitioning.", "All of one atom's couplings add up to: Ti2 +85.6 meV. The model fades them out between 12 and 24 Å, and each sum is of the faded ones, though the chief couplings are given whole.", "In the model this order is stable against every small turn, so no spiral, canting or other order lies lower.", "Moments this small change their size as they turn, which the model leaves out, so the temperatures may be wrong by a factor of two or more. Couplings that oppose this order cancel 35% of those that favour it. The Monte Carlo's figure is sensitive to errors in that share.", "The magnons are from linear spin-wave theory without anisotropy, and the stiffness D of ħω = Dq² is 185 meV Å², the geometric mean of three principal values that run from 130 to 360. That is an exchange stiffness A of 1.3 pJ/m. But the long waves depend too much on distant couplings for that to be given as a value. The higher magnons would be broadened by the electrons' spin flips. The model holds these small moments at a fixed size, so its magnons may be far off.", "The response is on a k-mesh of 972 points, with a smearing of 0.1 eV.", "A metal's distant couplings converge slowly. In our test on 142 metals of up to 16 atoms, by the force theorem, a k-mesh 1.5 times as fine, with the couplings faded out by 36 Å, changed the mean-field temperature by a median 1%. It changed those stiffnesses and magnon speeds that we would give as values by a median 3%, and one in ten by over 14%, and it reversed the order's stability against small turns in 9 of the metals."]}, "run_times": {"this_property": ["r²SCAN single point (6 atoms, 243 k-points, spin-polarised, light settings): 8 s on 4 vCPUs (AMD EPYC).", "r²SCAN single point with exchange couplings (6 atoms, 972 k-points, spin-polarised): 5.9 min on 8 vCPUs (Intel Xeon).", "UppASD, classical Heisenberg Monte Carlo temperature scan with the model's ground state and spin waves (2 spins and 1,264 couplings per cell, supercells of some thousands of spins): 3.8 min on 4 vCPUs (Intel Xeon).", "Together these used 63 vCPU-minutes."]}}